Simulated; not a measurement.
{"material": "amorphous SiO₂/largely crystalline HfO₂ with an oxide layer of 75% Be and 25% Li", "family": "dipole layers between amorphous silica and largely crystalline hafnia", "design": {"dopant": "Li", "codopant": "Be", "share": 75}, "added_cations_1e14_per_cm2": {"Be": 5.44, "Li": 1.81}, "method": "Learned potentials made this structure. NEP89 quenched the two films, and PET-MAD relaxed them, and then, with every mass set to 25 u, melted the middle of the stack at 5000 K, held it at 3200 K for 4.5 ps, cooled it to 1400 K in 9 ps and then to 100 K, and relaxed it. r²SCAN at 500 eV (PAW, Γ point, dipole correction) then relaxed it for up to 12 steps, towards 0.12 eV/Å. Atoms tagged 0 stayed where the potentials put them, and those tagged 2 moved as one body. The undoped stacks' and crystalline oxides' values were calculated beforehand in the DFT code, with the same PAW files. A threshold shift is the vacuum step of a blank, which is the same stack with a layer of HfO₂, less this stack's.", "check_against_measurements": "This method missed its check: for six elements, differences between mean shifts were 0.32 V off, where 0.25 was allowed and predicting no change gives 0.44. That supports a large change's direction, and not its size. The other quantities are unchecked. No measured shift was compared for Be. No measured shift was compared for Li.", "limits": "There is no silicon channel, gate metal or fixed charge, and the layer was put at the interface by hand. The potentials have no explicit long-range electrostatics. PET-MAD's energies favour large dipoles more than r²SCAN's do, so it probably exaggerates differences between layers. The slab's free faces can set its gap. The melt's height is fixed by an assumed volume for each oxide, which the added thickness mostly repeats.", "note": "This is one small glass. Its step scatters from glass to glass by 0.6 to 1.2 V, depending on the layer, so only the mean of many is a prediction. A state's shares are as the DFT code divides it among the atoms, and another division would give other shares.", "zero_of_the_shifts": "The blank only adds HfO₂ to HfO₂, which should shift nothing, yet its vacuum step lies 0.26 ± 0.05 V from that of the stack with no layer, for an unknown cause. So the zero of these shifts is unsure by about that much, and those from the blank were mostly more negative than the measured ones. This layer's mean shift is negative from the blank and positive from the stack with no layer, so the calculation doesn't show which way it moves a threshold.", "threshold_shift_of_all_cells_V": {"mean": -0.21, "standard_error": 0.079, "cells": 128, "mean_from_the_stack_with_no_layer": 0.055}, "r2SCAN": {"vacuum_step_hafnia_less_silica_eV": -1.514, "slab_gap_eV": 4.217, "highest_filled_state_shares": {"O": 0.94, "Si": 0.04, "Hf": 0.01, "Be": 0.01, "Li": 0.0}, "lowest_empty_state_shares": {"O": 0.39, "Si": 0.0, "Hf": 0.6, "Be": 0.0, "Li": 0.0}, "threshold_shift_V": -0.181, "largest_force_left_eV_per_angstrom": 0.058, "dopants": {"Be": {"effective_coordination_number": 3.23, "oxygen_bond_angstrom": 1.591, "share_of_its_oxygens_on_Si": 0.56, "share_of_its_oxygens_on_Hf": 0.67}, "Li": {"effective_coordination_number": 3.2, "oxygen_bond_angstrom": 1.913, "share_of_its_oxygens_on_Si": 0.29, "share_of_its_oxygens_on_Hf": 0.86}}, "Si_O_Si_bridges": 40, "oxygens_on_one_Si": 16, "O_O_bonds": 0}, "structure_from_the_learned_potentials": {"cell_angstrom": [10.5, 10.5, 28.0], "elements": "O O O O O Si Si O O O O O O O Si O O Si O O O Si Si Si Si O O Si O O O Si O Si O O O O O O O Si O O O Si O Si O O Si Si O O Si O Si O O Si Si O O O Si O Si O O Si O Si O O O O Hf Hf O Hf Hf O O O O O O O O Hf O O Hf Hf O Hf O Hf Hf O O O Hf O Hf Hf O Hf O Hf O O O O Hf O Hf Hf O Hf O Hf O Hf O O O O O O O O O O O O O O O Hf Hf Hf O O Be O O Be O Be Be Be O Li Be Li O O O", "tags": "000100001100000111100001011101001111100100100110101111101101001110011110211212212211111222212122211111211222112122121222111211122212112221212112111111111111111", "positions_angstrom": [[8.595, 2.858, 5.481], [7.49, 2.323, 7.791], [4.572, 2.184, 8.075], [4.551, 4.711, 12.491], [8.938, 7.068, 8.732], [7.246, 3.088, 6.382], [4.482, 1.883, 6.486], [7.182, 4.684, 6.664], [8.002, 3.235, 11.954], [3.561, 0.485, 10.026], [0.291, 10.341, 8.145], [3.583, 8.041, 6.029], [9.866, 8.601, 6.439], [5.073, 6.066, 6.593], [10.054, 2.414, 6.083], [0.626, 1.838, 15.499], [2.659, 2.985, 12.02], [4.719, 1.589, 9.613], [4.776, 2.939, 10.486], [5.875, 2.416, 5.802], [7.478, 7.368, 6.631], [3.532, 6.531, 6.633], [8.811, 2.454, 8.713], [5.688, 8.275, 11.299], [6.568, 6.095, 7.168], [8.987, 3.783, 9.589], [1.245, 6.13, 9.982], [3.142, 1.94, 13.192], [2.935, 6.519, 8.154], [3.381, 4.93, 10.2], [10.207, 0.818, 5.745], [3.209, 9.513, 6.617], [1.957, 0.897, 13.406], [0.298, 8.431, 15.138], [9.849, 1.503, 13.158], [2.127, 8.623, 10.634], [8.98, 1.16, 9.629], [2.65, 5.409, 5.819], [6.499, 6.269, 8.789], [6.048, 0.923, 10.355], [4.184, 0.282, 6.241], [2.167, 3.931, 6.36], [10.239, 4.608, 11.929], [8.343, 9.506, 8.258], [10.048, 2.59, 7.693], [7.713, 6.721, 9.776], [4.604, 1.363, 12.707], [9.527, 10.202, 9.155], [8.014, 5.653, 10.956], [0.786, 3.398, 5.657], [3.793, 3.88, 11.313], [0.476, 0.958, 14.142], [9.842, 9.384, 10.461], [4.626, 8.474, 10.117], [1.452, 7.225, 11.204], [2.064, 4.099, 7.995], [3.306, 9.359, 9.796], [9.797, 7.393, 14.465], [1.741, 9.798, 6.021], [8.908, 4.276, 11.12], [8.673, 8.107, 7.463], [3.147, 9.31, 8.219], [0.053, 7.443, 11.99], [5.199, 7.258, 12.47], [7.818, 10.138, 13.857], [3.262, 2.797, 5.956], [2.335, 5.307, 9.065], [7.122, 7.965, 10.637], [5.706, 9.62, 12.167], [5.88, 0.694, 11.971], [8.594, 9.196, 12.874], [0.245, 10.005, 6.555], [4.004, 2.731, 22.452], [1.833, 7.831, 15.21], [2.426, 6.644, 12.455], [1.562, 2.73, 22.513], [1.201, 2.395, 17.247], [2.712, 4.48, 22.087], [9.212, 7.979, 20.498], [1.285, 6.431, 16.949], [0.123, 6.229, 20.988], [9.253, 9.735, 22.449], [4.683, 8.285, 16.439], [5.2, 6.279, 18.899], [4.826, 9.738, 18.855], [7.496, 8.703, 17.672], [7.253, 0.963, 12.874], [9.252, 2.734, 22.451], [6.811, 2.732, 22.506], [2.711, 0.979, 22.086], [6.492, 0.982, 20.688], [9.036, 4.702, 14.675], [7.958, 4.481, 22.08], [4.332, 4.514, 18.319], [1.562, 9.728, 22.512], [0.125, 2.731, 20.983], [9.214, 0.988, 20.495], [4.588, 4.328, 14.766], [4.107, 1.09, 18.287], [6.733, 6.598, 15.155], [0.091, 6.338, 18.822], [3.036, 5.933, 17.577], [2.711, 7.978, 22.089], [6.408, 3.923, 14.359], [10.323, 5.672, 13.635], [5.373, 6.232, 20.978], [6.487, 4.482, 20.689], [7.958, 7.981, 22.081], [6.491, 9.505, 14.628], [7.112, 10.371, 16.695], [3.964, 0.982, 20.501], [5.336, 4.526, 16.608], [6.811, 6.232, 22.504], [4.004, 9.734, 22.458], [7.499, 4.896, 15.851], [3.963, 7.986, 20.502], [4.063, 7.92, 18.265], [7.961, 0.982, 22.078], [1.24, 0.981, 20.697], [0.127, 9.729, 20.982], [8.49, 6.116, 17.468], [9.443, 4.512, 18.346], [5.278, 2.739, 18.92], [5.374, 2.731, 20.98], [8.409, 0.306, 15.204], [0.576, 4.423, 17.171], [10.331, 2.455, 18.777], [1.238, 4.482, 20.701], [1.564, 6.229, 22.519], [4.007, 6.232, 22.455], [10.377, 9.852, 18.826], [6.812, 9.732, 22.506], [2.12, 8.318, 18.026], [3.032, 2.978, 17.75], [9.209, 4.488, 20.496], [3.96, 4.486, 20.499], [9.253, 6.231, 22.46], [8.161, 0.885, 17.978], [1.24, 7.976, 20.7], [9.127, 7.924, 18.285], [5.373, 9.732, 20.983], [5.404, 7.818, 14.711], [2.123, 0.545, 17.812], [6.489, 7.983, 20.69], [9.591, 8.731, 11.798], [8.015, 3.629, 17.354], [5.482, 1.013, 16.891], [9.38, 0.863, 18.882], [1.404, 5.5, 14.854], [2.357, 6.645, 14.274], [8.524, 2.002, 12.675], [1.347, 9.683, 18.125], [3.921, 6.281, 14.39], [6.898, 2.314, 17.969], [3.997, 6.255, 12.686], [6.585, 4.313, 12.545], [3.441, 2.762, 14.555], [10.411, 8.208, 16.741], [0.314, 9.903, 14.583]]}, "structure_after_r2SCAN": {"cell_angstrom": [10.5, 10.5, 28.0], "elements": "O O O O O Si Si O O O O O O O Si O O Si O O O Si Si Si Si O O Si O O O Si O Si O O O O O O O Si O O O Si O Si O O Si Si O O Si O Si O O Si Si O O O Si O Si O O Si O Si O O O O Hf Hf O Hf Hf O O O O O O O O Hf O O Hf Hf O Hf O Hf Hf O O O Hf O Hf Hf O Hf O Hf O O O O Hf O Hf Hf O Hf O Hf O Hf O O O O O O O O O O O O O O O Hf Hf Hf O O Be O O Be O Be Be Be O Li Be Li O O O", "tags": "000100001100000111100001011101001111100100100110101111101101001110011110211212212211111222212122211111211222112122121222111211122212112221212112111111111111111", "positions_angstrom": [[8.595, 2.858, 5.481], [7.49, 2.323, 7.791], [4.572, 2.184, 8.075], [4.65, 4.74, 12.434], [8.938, 7.068, 8.732], [7.246, 3.088, 6.382], [4.482, 1.883, 6.486], [7.182, 4.684, 6.664], [8.097, 3.248, 11.929], [3.61, 0.511, 10.03], [0.291, 10.341, 8.145], [3.583, 8.041, 6.029], [9.866, 8.601, 6.439], [5.073, 6.066, 6.593], [10.054, 2.414, 6.083], [0.761, 1.871, 15.405], [2.759, 3.003, 11.996], [4.773, 1.602, 9.602], [4.866, 2.967, 10.452], [5.875, 2.416, 5.802], [7.478, 7.368, 6.631], [3.532, 6.531, 6.633], [8.811, 2.454, 8.713], [5.744, 8.314, 11.251], [6.568, 6.095, 7.168], [8.974, 3.811, 9.548], [1.27, 6.154, 9.976], [3.265, 1.968, 13.166], [2.935, 6.519, 8.154], [3.41, 4.932, 10.171], [10.207, 0.818, 5.745], [3.209, 9.513, 6.617], [2.102, 0.898, 13.353], [0.442, 8.462, 15.064], [9.984, 1.516, 13.065], [2.193, 8.651, 10.638], [8.989, 1.164, 9.634], [2.65, 5.409, 5.819], [6.499, 6.269, 8.789], [6.114, 0.932, 10.318], [4.184, 0.282, 6.241], [2.167, 3.931, 6.36], [10.325, 4.643, 11.84], [8.343, 9.506, 8.258], [10.048, 2.59, 7.693], [7.721, 6.72, 9.768], [4.726, 1.398, 12.679], [9.527, 10.202, 9.155], [8.034, 5.66, 10.957], [0.786, 3.398, 5.657], [3.878, 3.902, 11.274], [0.605, 0.981, 14.058], [9.881, 9.377, 10.443], [4.694, 8.532, 10.068], [1.534, 7.245, 11.185], [2.064, 4.099, 7.995], [3.352, 9.392, 9.784], [9.932, 7.393, 14.454], [1.741, 9.798, 6.021], [8.97, 4.3, 11.081], [8.673, 8.107, 7.463], [3.147, 9.31, 8.219], [0.145, 7.464, 11.984], [5.267, 7.278, 12.399], [7.944, 10.171, 13.819], [3.262, 2.797, 5.956], [2.335, 5.307, 9.065], [7.177, 7.992, 10.607], [5.772, 9.641, 12.152], [5.985, 0.71, 11.936], [8.691, 9.188, 12.86], [0.245, 10.005, 6.555], [4.186, 2.776, 22.35], [1.976, 7.862, 15.114], [2.524, 6.647, 12.408], [1.745, 2.775, 22.411], [1.373, 2.443, 17.14], [2.894, 4.525, 21.985], [9.394, 8.024, 20.396], [1.455, 6.474, 16.868], [0.306, 6.274, 20.886], [9.435, 9.78, 22.347], [4.823, 8.327, 16.336], [5.378, 6.32, 18.8], [5.022, 9.785, 18.742], [7.663, 8.723, 17.592], [7.376, 0.967, 12.811], [9.434, 2.779, 22.349], [6.993, 2.777, 22.404], [2.893, 1.025, 21.984], [6.674, 1.027, 20.586], [9.169, 4.727, 14.569], [8.14, 4.526, 21.978], [4.5, 4.556, 18.229], [1.745, 9.773, 22.41], [0.308, 2.776, 20.881], [9.397, 1.033, 20.393], [4.734, 4.365, 14.703], [4.269, 1.138, 18.184], [6.859, 6.651, 15.059], [0.266, 6.381, 18.728], [3.203, 5.972, 17.485], [2.893, 8.024, 21.987], [6.544, 3.976, 14.266], [10.467, 5.703, 13.56], [5.556, 6.277, 20.876], [6.67, 4.527, 20.587], [8.141, 8.026, 21.979], [6.622, 9.549, 14.593], [7.25, 10.402, 16.64], [4.146, 1.027, 20.399], [5.509, 4.573, 16.528], [6.994, 6.277, 22.402], [4.187, 9.779, 22.356], [7.649, 4.953, 15.76], [4.145, 8.031, 20.4], [4.24, 7.963, 18.17], [8.143, 1.027, 21.976], [1.422, 1.026, 20.595], [0.309, 9.774, 20.88], [8.702, 6.169, 17.336], [9.617, 4.558, 18.241], [5.45, 2.78, 18.819], [5.556, 2.776, 20.878], [8.547, 0.36, 15.149], [0.758, 4.464, 17.087], [10.507, 2.492, 18.668], [1.42, 4.527, 20.599], [1.747, 6.274, 22.417], [4.189, 6.277, 22.353], [10.556, 9.908, 18.728], [6.994, 9.778, 22.404], [2.299, 8.366, 17.944], [3.199, 3.027, 17.654], [9.391, 4.533, 20.394], [4.143, 4.531, 20.397], [9.435, 6.276, 22.358], [8.307, 0.924, 17.908], [1.422, 8.021, 20.598], [9.301, 7.975, 18.195], [5.555, 9.778, 20.881], [5.529, 7.861, 14.608], [2.285, 0.59, 17.692], [6.672, 8.028, 20.588], [9.677, 8.737, 11.784], [8.169, 3.694, 17.273], [5.634, 1.074, 16.783], [9.555, 0.912, 18.783], [1.544, 5.517, 14.779], [2.485, 6.657, 14.206], [8.64, 2.011, 12.619], [1.511, 9.725, 17.995], [4.044, 6.303, 14.334], [7.051, 2.364, 17.836], [4.095, 6.266, 12.647], [6.693, 4.379, 12.456], [3.572, 2.799, 14.521], [10.595, 8.294, 16.675], [0.439, 9.925, 14.49]]}, "run_times": ["melt and quench of 2 cells with the learned potential PET-MAD, 64 runs (159 atoms): 2,230 to 5,603 s each on 4 vCPUs (AMD EPYC, Intel Xeon).", "r²SCAN relaxation, 128 runs (159 atoms): 107 to 1,411 s each on 16 vCPUs (AMD EPYC, Intel Xeon).", "HSE06 single point, 4 runs (159 atoms): 487 to 757 s each on 16 vCPUs (AMD EPYC, Intel Xeon)."]}